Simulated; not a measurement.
{"formula": "Sc4RuGa", "space_group": "P4/mmm", "property": "magnetic ordering temperature, exchange couplings and magnons", "method": {"name": "r²SCAN linear response, with a classical Monte Carlo", "program": "The DFT code and UppASD 6.0.2"}, "notes": ["The spins are turned slightly, with all the electrons free to relax, and the energy is mapped on E = −Σ J e·e over pairs of unit vectors, so a positive J favours parallel spins.", "The Curie–Weiss temperature is much rougher than an ordering temperature, and can have the wrong sign where couplings compete.", "A coupling's neighbours are the number of such pairs that an atom of its first site has, on average.", "An element's sites are numbered as they come in the structure.", "The remaining notes are on the crystal's structure and ground state.", "r²SCAN can give a metal moments that are too large, or that the real one lacks, and can choose the wrong order."], "caution": "Some of these results are doubtful; see the notes after them.", "structure": {"cell": {"a": 3.275, "c": 11.238}, "sites": [["Sc", "2g", 0, 0, 0.3431], ["Sc", "2h", 0.5, 0.5, 0.1339], ["Ru", "1a", 0, 0, 0], ["Ga", "1d", 0.5, 0.5, 0.5]], "relaxed_in": "r²SCAN", "starting_structure": "a calculated one from the Alexandria database"}, "values": {"neel_temperature_K": null, "mean_field_temperature_K": 324, "curie_weiss_temperature_K": 164, "model_keeps_the_order": true, "magnon_bandwidth_meV": 505, "fastest_magnon_speed_km_per_s": 56, "mean_spins_with_what_they_induce_μB": {"Sc1": 0.98}, "chief_couplings": [{"pair": "Sc1–Sc1", "distance_Å": 3.28, "neighbours": 4, "spins": "parallel", "J_meV": 22.9}, {"pair": "Sc1–Sc1", "distance_Å": 3.53, "neighbours": 1, "spins": "opposed", "J_meV": 4.8}, {"pair": "Sc1–Sc1", "distance_Å": 4.63, "neighbours": 4, "spins": "parallel", "J_meV": -7.3}, {"pair": "Sc1–Sc1", "distance_Å": 4.81, "neighbours": 4, "spins": "opposed", "J_meV": -4.2}, {"pair": "Sc1–Sc1", "distance_Å": 5.82, "neighbours": 4, "spins": "opposed", "J_meV": -2.3}, {"pair": "Sc1–Sc1", "distance_Å": 6.55, "neighbours": 4, "spins": "parallel", "J_meV": -5.0}, {"pair": "Sc1–Sc1", "distance_Å": 7.71, "neighbours": 1, "spins": "parallel", "J_meV": -2.5}, {"pair": "Sc1–Sc1", "distance_Å": 8.38, "neighbours": 4, "spins": "parallel", "J_meV": 3.1}]}, "ground_state": {"method": "r²SCAN", "program": "dft", "energy_above_hull_meV_per_atom": 74, "magnetic_order": "antiferromagnetic"}, "notes_on_the_results": {"notes": ["In this calculation it is a metal. The moment on Sc2 (0.28 μB) counts as induced, and not as a spin. Induced moments are by Hirshfeld's partitioning.", "All of one atom's couplings add up to: Sc1 +83.7 meV. In such a sum each counts as positive where it favours this order. The model fades them out between 12 and 24 Å, and each sum is of the faded ones, though the chief couplings are given whole. In the model, parallel spins lie 21 meV per spin above this order, with the structure held.", "In the model this order is stable against every small turn, so no spiral, canting or other order lies lower. But the DFT code, with all the couplings that its k-mesh gives and none faded out, warned that the order is unstable. So it is doubtful that the order holds, though the model keeps it.", "In a classical Monte Carlo (UppASD) it orders at 177 K, against 324 K in mean field. In two directions or three the order has next to no stiffness against a slow twist, since its couplings are weak there, or cancel. The Monte Carlo's figure then rests on what little holds the order together, and on the shape of the sample that was simulated, so it isn't given as a value. Whether and where the real crystal orders would also depend on quantum fluctuations and on the anisotropy, which is left out.", "The magnons are from linear spin-wave theory without anisotropy. The long waves' speed in the slowest direction couldn't be settled. The higher magnons would be broadened by the electrons' spin flips. The model holds these small moments at a fixed size, so its magnons may be far off.", "The response is on a k-mesh of 675 points, with a smearing of 0.1 eV.", "A metal's distant couplings converge slowly. In our test on 142 metals of up to 16 atoms, by the force theorem, a k-mesh 1.5 times as fine, with the couplings faded out by 36 Å, changed the mean-field temperature by a median 1%. It changed those stiffnesses and magnon speeds that we would give as values by a median 3%, and one in ten by over 14%, and it reversed the order's stability against small turns in 9 of the metals."]}, "run_times": {"this_property": ["r²SCAN single point (12 atoms, 64 k-points, spin-polarised, light settings): 13 s on 4 vCPUs (Intel Xeon).", "r²SCAN single point with exchange couplings (12 atoms, 675 k-points, spin-polarised): 18 min on 16 vCPUs (Intel Xeon).", "UppASD, classical Heisenberg Monte Carlo temperature scan with the model's ground state and spin waves (4 spins and 1,952 couplings per cell, supercells of some thousands of spins): 9.0 min on 2 vCPUs (AMD EPYC).", "Together these used 5.1 vCPU-hours."]}}